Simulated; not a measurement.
{"formula": "Tb3Fe5O12", "space_group": "Ia-3d", "property": "relaxed structure and ground state", "method": {"name": "PBEsol", "program": "our DFT code", "in_general": "The crystal is relaxed with density functional theory in our DFT code, a plane-wave PAW code, using PBEsol, a GGA functional, with spin. DFT starts from a learned potential's guess (PET-MAD or PET-OMat) where that lies near the starting structure, and from the starting structure too where the guess goes far. A few collinear magnetic orders are tried wherever a moment survives, and the relaxation keeps the starting symmetry unless such an order lowers it. All this is at 0 K, for perfectly ordered crystals, without zero-point energy, spin–orbit coupling, a Hubbard U or long-range dispersion forces.", "caveats": ["Holding 4f in the core can leave false steps in formation energy against La and Lu, which keep it in the valence. We haven't measured them in PBEsol. A frozen 4f shell overstates the lanthanides' contraction. In our r²SCAN tests against measured cells, insulators' volumes were typically 2% too large with Pr or Nd and 1 to 2% too small with Dy to Tm, against 0.5% too large with Y, La or Lu.", "Our PAW files hold the 4f electrons of Tb in the core, as those of a trivalent ion, so its 4f moments and levels are left out unless a method treats that shell by name."]}, "notes": ["Tb is calculated as trivalent, with its 4f electrons held in the core, so their moment and levels are left out. Its PAW file is pslibrary's, regenerated by Quantum ESPRESSO 7.5's atomic code with an added f projector that was set by agreement with VASP.", "Holding 4f in the core can leave false steps in formation energy against La and Lu, which keep it in the valence. We haven't measured them in PBEsol. A frozen 4f shell overstates the lanthanides' contraction. In our r²SCAN tests against measured cells, insulators' volumes were typically 2% too large with Pr or Nd and 1 to 2% too small with Dy to Tm, against 0.5% too large with Y, La or Lu."], "structure": {"cell": {"a": 12.268}, "sites": [["Tb", "24c", 0.125, 0, 0.25], ["Fe", "16a", 0, 0, 0], ["Fe", "24d", 0.375, 0, 0.25], ["O", "96h", 0.028, 0.0566, 0.6497]], "relaxed_in": "PBEsol", "starting_structure": "a measured one from the Crystallography Open Database", "before_relaxation": {"space_group": "Ia-3d", "cell": {"a": 12.435}, "sites": [["Tb", "24c", 0.125, 0, 0.25], ["Fe", "16a", 0, 0, 0], ["Fe", "24d", 0.375, 0, 0.25], ["O", "96h", 0.0271, 0.0562, 0.6495]]}}, "values": {"volume_Å3_per_atom": 11.54, "density_g_per_cm3": 6.82, "formation_energy_eV_per_atom": -2.21, "band_gap_eV": 0.42, "least_direct_gap_eV": 0.51, "magnetic_order_without_4f_moments": "ferrimagnetic", "net_spin_moment_without_4f_moments_μB_per_formula_unit": 5.0, "largest_atomic_spin_moment_without_4f_moments_μB": 3.43}, "measured": ["Measured at an unlisted temperature: a = 12.435 Å (Izvestiya Akademii Nauk SSSR, Neorganicheskie Materialy 9, 809, 1973; COD 1525935). The relaxed volume is 4.0% smaller. In the measured cell, the relaxed fractional coordinates put every atom within 0.02 Å of its measured place."], "notes_on_the_results": {"notes": ["Relaxed Tb₃Fe₅O₁₂: space group Ia-3d, 80 atoms in the primitive cell, 11.54 Å³ per atom, 6.82 g/cm³", "Neighbours: Tb has 8 O (4 at 2.35 and 4 at 2.42 Å). Fe1 has 6 O at 1.99 Å [FeO₆ octahedron, angles 84 to 96°]. Fe2 has 4 O at 1.85 Å [FeO₄ tetrahedron, angles 100 to 115°]. O has 2 Fe at 1.85 and 1.99 Å (126° apart) and 2 Tb at 2.35 and 2.42 Å. The shortest Tb–Fe distance is 3.07 Å, Fe–Fe 3.43 Å and Tb–Tb 3.76 Å.", "Formation energy: −2.210 eV per atom, from hcp Tb (space group P6_3/mmc), hcp Fe (space group P6_3/mmc, antiferromagnetic in PBEsol, unlike the real metal; PBEsol puts this form 37 meV per atom lower than bcc Fe) and O₂ molecules.", "Magnetism: ferrimagnetic, with a net moment of 5.00 μB per formula unit (μ₀M = 0.252 T). Spins are opposed in all of the Fe1–Fe2 pairs at 3.43 Å and in none of the Fe2–Fe2 pairs at 3.76 Å. The moments within atomic spheres, whose radii are about 0.4 of each atom's shortest bond and so grow with it, are Fe1 −3.43, Fe2 3.23, O 0.09 μB. Tb's 4f moment is left out, since its 4f electrons are held in the core.", "This is the lowest state found from 85 collinear starts. On one structure close to the final one, rougher runs with fewer k-points give the states these energies in meV per Fe, by the share of pairs that are opposed: this order (all of Fe1–Fe2 at 3.43 Å and none of Fe2–Fe2 at 3.76 Å), −328; 5/6 of Fe1–Fe2 at 3.43 Å and 1/4 of Fe2–Fe2 at 3.76 Å, −269; half of Fe1–Fe2 at 3.43 Å and none of Fe2–Fe2 at 3.76 Å, −160; parallel (1.5 to 3.2 μB on Fe), 0. With each relaxed and with the full k-points, this state lies 233 meV per Fe below parallel spins. The list leaves out further states, from −127 up. In the list, the states at −160 and 0 are metals.", "Band gap (PBEsol): 0.42 eV, from the top of the valence bands at Γ in the majority spin to the bottom of the conduction bands at Γ in the other. The least direct gap within one spin is 0.51 eV, at Γ."]}, "run_times": {"this_calculation": ["The learned potential PET-OMat, first guess at the structure, which DFT may not use (80 atoms): 15 s on 4 vCPUs (AMD EPYC).", "Our DFT code, PBEsol single point, 90 runs (spin-polarised): from 17 s (80 atoms, 3×3×3 k-mesh, light settings) to 3.1 h (160 atoms, 16 k-points, light settings) on 16 vCPUs, summing to 10 h.", "Our DFT code, PBEsol single point (80 atoms, 3×3×3 k-mesh, light settings): 57 s on 4 vCPUs (Intel Xeon).", "Our DFT code, PBEsol single point, 3 runs (80 atoms, 3×3×3 k-mesh, spin-polarised, light settings): 9.2 to 23 min each on 32 vCPUs, summing to 45 min.", "Our DFT code, PBEsol relaxation, 9 runs (80 atoms, spin-polarised): from 4.2 min (4×4×4 k-mesh, 6 steps) to 50 min (4×4×4 k-mesh, 7 steps) on 16 vCPUs, summing to 2.3 h.", "Our DFT code, PBEsol relaxation (80 atoms, 3×3×3 k-mesh, spin-polarised, 7 steps): 76 min on 32 vCPUs (Intel Xeon).", "Our DFT code, PBEsol single point, with its SCF unconverged, 3 runs (spin-polarised, light settings): from 5.3 min (80 atoms, 3×3×3 k-mesh) to 78 min (160 atoms, 16 k-points) on 16 vCPUs (AMD EPYC), summing to 90 min.", "Our DFT code, PBEsol single point, out of memory (160 atoms, 16 k-points, spin-polarised, light settings): 2 s on 32 vCPUs (Intel Xeon).", "Our DFT code, PBEsol relaxation, with its SCF unconverged (80 atoms, 3×3×3 k-mesh, spin-polarised): 6.6 min on 16 vCPUs (AMD EPYC).", "Our DFT code, PBEsol single point with band energies, 3 runs (80 atoms, 4×4×4 k-mesh, spin-polarised): from 2.3 min (bands at 2 k-points) to 5.4 min (bands at 22 k-points) on 16 vCPUs (Intel Xeon), summing to 11 min.", "Together these used 292 vCPU-hours."]}}